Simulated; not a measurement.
{"step": "O–H → H on another O, sought towards the channel's middle, in a cell of charge +1", "site": "one of the stack's own O atoms", "place": "6.3 Å into the amorphous InGa₃Zn₂O₈ from interface 1, amorphous InGa₃Zn₂O₈ under amorphous HfO₂", "stack": "amorphous HfO₂ on amorphous InGa₃Zn₂O₈", "series": ["a proton's hop in amorphous InGa₃Zn₂O₈, towards the channel's middle, in a stack of amorphous HfO₂ on amorphous InGa₃Zn₂O₈, by its depth at interface 1, amorphous InGa₃Zn₂O₈ under amorphous HfO₂"], "model": "The clean cell has 260 atoms and is 11.0 × 11.0 Å in the plane. It repeats 14 Å of amorphous InGa₃Zn₂O₈ and 12 Å of amorphous HfO₂, with no vacuum. The periodic stack has 14 Å of amorphous InGa₃Zn₂O₈ and 12 Å of amorphous HfO₂, with two abrupt interfaces and no hydrogen. Both glasses were melted and quenched together, with walls to keep their cations from mixing, on the learned potential NEP89, and then annealed on the learned potential PET-MAD, while a restraint kept the layers from polarising along the normal. This one was chosen from 8 that r²SCAN relaxed, by their energies, gaps, built-in fields and odd coordinations. It was quenched as InGaZnO₄, and Ga then replaced half of the In, evenly in depth and on the sites with fewer neighbours. r²SCAN aged it by keeping whichever of 601 local disturbances lowered it, and relaxed its atoms and its period at a fixed area. The glass rearranged on that replacement, with atoms moving by up to 2.3 Å, so a site may have other neighbours than in the InGaZnO₄ stack. It is one model of many possible local structures.", "method": "Plane-wave PAW DFT in our DFT code, with waves that fade out about a cutoff of 510 eV and end at 561, the one k-point (¼, ¼, ¼) and 0.01 eV of Gaussian smearing. A model of springs sketched routes for this step, with its possible partners and the sides from which they meet. A learned potential followed those, and proposed 3 routes. The meta-GGA r²SCAN took a single point at each one's top, and relaxed the ends of each, with all atoms free in a fixed lattice. It ran a climbing-image nudged elastic band of five inner images on 1 of them. The screened hybrid HSE06 then relaxed that route's ends and band again. The values in the double range-separated hybrid HISS are single points on HSE06's structures. A charge's periodic images are removed by this study's own solution of Komsa and Pasquarello's model for layered dielectrics. A band edge is the bulk's in the same functional, lined up by the potential in its layer. Every functional's start, top and end were solved with a search for lower electronic states. This is one step at one site of one model, and another mechanism can be lower. The energies have no vibrations, tunnelling or temperature.", "known_errors": "Against 10 measured activation energies of H₂'s reaction with dangling bonds and of the H's loss, with zero-point terms, HSE06 was 0.35 eV off on average (16% of their size). That missed our marks, but beat predicting no change between like cases. The others' mean misses were: HISS 0.36 eV (17%), r²SCAN 0.39 eV (18%). At the Si and Ge of a channel, its barriers counted from H₂ in the gas were on average 0.33 eV too low (21%), and its energies to free an H atom 0.48 eV too high (18%). Some of the measured barriers count from H₂ dissolved in the oxide, which could move that first error by 0.1 eV (6%) either way. Those are all in Si, SiGe, SiC or SiO₂, and no other material's, passivant's or step's energy was checked. In 162 cases drawn at random, a wider search from another seed found a top over 0.1 eV lower in r²SCAN for 11, by up to 1.05 eV (65% of its barrier). In 124 cases, VASP's r²SCAN barrier on the same structures differed by 0.01 eV on average (0.9%).", "conventions": "The reaction energy is the end's less the start's. Each is this route's own local minimum, with the reactants or the products side by side, and their lowest form can lie well under it. Atoms keep their numbers in the clean stack, but for added ones and the site's own H, which follow those, and z runs across the layers. Each near atom is given in one periodic image, so a bond may cross the cell's edge. An IAO charge is an atom's charge in our DFT code's intrinsic atomic orbitals. This thin cell's gap is wider than the bulk's, so it can hold a carrier on atoms that it would leave in a thick layer.", "bonds_in_HSE06": {"broken": ["O65–H261"], "formed": ["O118–H261"]}, "barrier_eV": {"HSE06": 0.06, "HISS": 0.1, "r²SCAN": 0.04}, "reverse_barrier_eV": {"HSE06": 0.05, "HISS": 0.08, "r²SCAN": 0.05}, "reaction_energy_eV": {"HSE06": 0.01, "HISS": 0.02, "r²SCAN": -0.01}, "agreement_of_the_functionals": {"spread_of_the_barrier": "0.06 eV, or 100% of HSE06's barrier", "all_give_the_reaction_energy_one_sign": false}, "paths": {"HSE06": {"distance_along_it_angstrom": [0.0, 0.13, 0.28, 0.43, 0.54, 0.65, 0.77], "uncorrected_energy_eV": [0.0, 0.01, 0.03, 0.07, 0.05, 0.03, 0.02], "lengths_angstrom": {"O65–H261": [1.02, 1.03, 1.08, 1.22, 1.34, 1.45, 1.51], "O118–H261": [1.54, 1.49, 1.37, 1.2, 1.1, 1.04, 1.03]}}, "r²SCAN": {"distance_along_it_angstrom": [0.0, 0.12, 0.26, 0.38, 0.5, 0.62, 0.74], "uncorrected_energy_eV": [0.0, 0.0, 0.03, 0.04, 0.02, 0.0, 0.0], "lengths_angstrom": {"O65–H261": [1.03, 1.05, 1.11, 1.21, 1.34, 1.45, 1.51], "O118–H261": [1.52, 1.46, 1.35, 1.22, 1.11, 1.06, 1.03]}}}, "hydrogen's_vibrations_in_r²SCAN": {"moving_atoms_with_all_others_held": ["H261"], "harmonic_modes_per_cm": {"start": [1115, 1287, 2352], "top": ["316i", 1405, 1420], "end": [1171, 1236, 2378]}, "zero_point_energy_to_add_eV": {"barrier": {"H": -0.12, "D": -0.085}, "reverse_barrier": {"H": -0.121, "D": -0.086}, "reaction_energy": {"H": 0.002, "D": 0.001}}}, "electrons_in_HSE06": {"gap of amorphous InGa₃Zn₂O₈, eV": 2.86, "start": {"iao_charges": {"H261": 0.38, "O65": -0.72, "O118": -0.89}}, "top": {"iao_charges": {"H261": 0.36, "O65": -0.76, "O118": -0.83}}, "end": {"iao_charges": {"H261": 0.37, "O65": -0.8, "O118": -0.79}}}, "ends_in_HSE06": {"start": [{"atom": "H261", "bonds_angstrom": {"O65": 1.02}}, {"atom": "O65", "bonds_angstrom": {"H261": 1.02, "Ga17": 1.889, "Ga9": 1.905}, "bond_angles_degrees": [107.7, 107.7, 115.1]}, {"atom": "O118", "bonds_angstrom": {"Ga16": 1.828, "Ga6": 1.931, "Zn56": 1.996}, "bond_angles_degrees": [110.5, 115.7, 117.7]}], "end": [{"atom": "H261", "bonds_angstrom": {"O118": 1.028}}, {"atom": "O65", "bonds_angstrom": {"Ga17": 1.834, "Ga9": 1.849}, "bond_angles_degrees": [113.1]}, {"atom": "O118", "bonds_angstrom": {"H261": 1.028, "Ga16": 1.89, "Ga6": 2.008, "Zn56": 2.088}, "bond_angles_degrees": [96.9, 99.2, 110.3, 113.3, 116.8, 117.2]}]}, "near_atoms_in_HSE06_angstrom": {"start": {"H261": [0.13, 0.19, 0.17], "O118": [-0.62, -0.82, -0.71], "O65": [0.66, 0.63, 0.92], "Ga16": [0.44, -2.24, -0.24], "Zn56": [-2.31, -0.82, 0.36], "Ga9": [-0.13, 0.1, 2.57], "Ga17": [2.47, 0.14, 0.71], "O122": [2.27, -1.53, -0.08], "Ga6": [-0.76, -0.48, -2.6], "O116": [-2.66, 1.1, 0.22], "O83": [-1.9, -0.42, 2.32], "O234": [1.07, 0.01, -2.86], "O240": [-1.12, 1.69, -2.3], "O260": [-0.27, -2.76, 1.36], "In25": [-0.5, 3.06, -0.82], "O245": [1.49, 2.83, -1.09], "O250": [1.14, -1.02, 3.25], "O93": [-2.91, -0.54, -2.39], "O123": [1.06, -3.35, -1.5], "O132": [-0.35, 1.58, 3.57], "O203": [-0.56, -2.27, -3.21], "O121": [3.41, 0.21, 2.24]}, "top, those over 0.1 Å from the start": {"H261": [0.0, 0.0, 0.0]}, "end, those over 0.1 Å from the start": {"H261": [-0.13, -0.08, -0.18], "Ga9": [-0.1, 0.16, 2.49], "In25": [-0.45, 2.95, -0.77], "O123": [0.96, -3.42, -1.48]}}, "run_times": ["r²SCAN relaxation in our DFT code (260 atoms): 227 s on 16 vCPUs (AMD EPYC).", "r²SCAN single point with a search for lower states in our DFT code, 4 runs (260 to 261 atoms): 201 to 324 s each on 32 vCPUs (AMD EPYC).", "sketches of the reaction's routes from a model of springs: 5 s on 2 vCPUs (AMD EPYC).", "searches for saddles and their ends with a learned potential, and not DFT (261 atoms): 28 s on one shared H100.", "r²SCAN single point in our DFT code, 3 runs (261 atoms): 90 to 101 s each on 16 vCPUs (AMD EPYC, Intel Xeon).", "r²SCAN relaxation of a reaction's end in our DFT code, 6 runs (261 atoms): 171 to 229 s each on 16 vCPUs (AMD EPYC).", "r²SCAN elastic band in our DFT code (261 atoms): 599 s on 32 vCPUs (AMD EPYC).", "HSE06 relaxation in our DFT code (260 atoms): 405 s on 32 vCPUs (AMD EPYC).", "HSE06 single point with a search for lower states in our DFT code (260 atoms): 1,134 s on 32 vCPUs (AMD EPYC).", "HSE06 relaxation of a reaction's end in our DFT code, 2 runs (261 atoms): 19 to 25 s each on one H200.", "HSE06 elastic band in our DFT code (261 atoms): 95 s on one H200.", "HSE06 single point with a search for lower states in our DFT code (261 atoms): 67 s on one H100.", "HSE06 single point with a search for lower states in our DFT code, 2 runs (261 atoms): 61 to 66 s each on one H200.", "HISS single point with a search for lower states in our DFT code, 3 runs (261 atoms): 78 to 96 s each on one H200.", "HISS single point with a search for lower states in our DFT code (260 atoms): 1,857 s on 32 vCPUs (Intel Xeon).", "r²SCAN displacements of hydrogen in our DFT code, 3 runs (261 atoms): 342 to 622 s each on 16 vCPUs (AMD EPYC, Intel Xeon)."]}